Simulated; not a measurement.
{"formula": "Sr2Al", "space_group": "I4/mmm", "property": "electric field gradients and quadrupole couplings", "method": {"name": "r²SCAN", "program": "dft", "known_error": "In our tests on 74 crystals, 83 quadrupole couplings of various elements lay typically 10% from the measured ones, and within 25% four times in five, though small ones can be far off."}, "notes": ["The gradients are for atoms at rest. Vzz is the tensor's principal value of largest size. A coupling is the size of eQVzz/h, for the isotope's tabulated quadrupole moment Q (Stone, IAEA, INDC(NDS)-0833, 2021)."], "caution": "Some of these results are doubtful; see the notes after them.", "values": {"sites": {"Sr": {"Vzz_1e21_V_per_m2": 0.37, "asymmetry": 0.0, "isotope": "87Sr", "quadrupole_coupling_size_MHz": 2.75, "highest_NQR_line_MHz": 0.459}, "Al": {"Vzz_1e21_V_per_m2": -0.67, "asymmetry": 0.0, "Vzz_axis": "along c", "isotope": "27Al", "quadrupole_coupling_size_MHz": 2.39, "highest_NQR_line_MHz": 0.717}}}, "structure": {"cell": {"a": 4.005, "c": 14.568}, "sites": [["Sr", "4e", 0, 0, 0.3687], ["Al", "2a", 0, 0, 0]], "relaxed_in": "r²SCAN", "starting_structure": "a calculated one from the Alexandria database"}, "ground_state": {"method": "r²SCAN", "program": "dft", "energy_above_hull_meV_per_atom": 74, "magnetic_order": "none"}, "notes_on_the_results": {"notes": ["By Löwdin's projections, Al's p orbital along the axis of Vzz holds 0.87 electrons, and the two across it 0.70 each on average. These counts move charge from anions to cations, so they compare only between sites with like neighbours, and to about 0.03 electron. In our tests an imbalance of under 0.2 electron followed the gradient poorly.", "At Sr, a coarser mesh of k-points may change the gradient by up to a quarter, or by 0.04 × 10²¹ V/m² where it is small.", "The remaining notes are on the crystal's structure and ground state.", "Another structure of this formula, one from Alexandria in space group C2/m, lies 53 meV per atom below the crystal."]}, "run_times": {"this_property": ["r²SCAN single point with electric field gradients (3 atoms, 9,000 k-points): 11 s on 16 vCPUs (Intel Xeon).", "r²SCAN single point with electric field gradients (3 atoms, 3,200 k-points): 16 s on 4 vCPUs (Intel Xeon).", "r²SCAN single point (3 atoms, 1,728 k-points): 16 s on 4 vCPUs (Intel Xeon).", "Together these used 5.1 vCPU-minutes."]}}